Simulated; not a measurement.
{"formula": "Ba4GaBr3", "space_group": "P2/c", "property": "band gap", "method": {"name": "HSE06, without phonons or spin–orbit coupling", "program": "dft", "known_error": "In our tests HSE06 left no gap in two magnets that are measured to have one of about 1 eV or more."}, "notes": ["The calculation keeps the crystal's symmetry, so it could miss a gap that needs orbitals or charges to order, or atoms to pair.", "The remaining notes are on the crystal's structure and ground state.", "Without a U, r²SCAN+rVV10 can turn an insulating oxide or halide with moments into a metal."], "caution": "The crystal's structure or ground state is in some doubt; see the notes after the results.", "structure": {"cell": {"a": 8.156, "b": 9.542, "c": 8.297, "beta": 109.01}, "sites": [["Ba", "4g", 0.2425, 0.1157, 0.004], ["Ba", "4g", 0.2375, 0.3681, 0.4858], ["Ga", "2e", 0, 0.1324, 0.25], ["Br", "2e", 0, 0.6253, 0.25], ["Br", "2f", 0.5, 0.3864, 0.25], ["Br", "2f", 0.5, 0.8577, 0.25]], "relaxed_in": "r²SCAN+rVV10", "starting_structure": "a calculated one from the Alexandria database"}, "values": {"band_gap_eV": 0.0}, "ground_state": {"method": "r²SCAN+rVV10", "program": "dft", "energy_above_hull_meV_per_atom": 26, "band_gap_eV": 0.0, "magnetic_order": "ferromagnetic", "kind_of_order_is_decided_in_this_method": false}, "notes_on_the_results": {"notes": ["Neither spin has a gap at the Fermi level in HSE06.", "The remaining notes are on the crystal's structure and ground state.", "The magnetic order is undecided, since the lowest states are too close to rank with confidence. DFT often gives a metal weak moments that the real one lacks, so this one's may not be real."]}, "run_times": {"this_property": ["HSE06 single point with band energies (16 atoms, 24 k-points, bands at 11 k-points, spin-polarised): 2.5 min on 32 vCPUs (Intel Xeon)."]}}